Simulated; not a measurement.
{"formula": "PbSe3", "space_group": "P2_1/m", "property": "Seebeck coefficient against doping and temperature", "of": {"carriers": "electrons"}, "method": {"name": "Boltzmann equation at a constant relaxation time, on HSE06's bands with spin–orbit coupling, as our own script fitted them to its levels and r²SCAN's", "program": "The DFT code and BoltzTraP2 26.3.1", "known_error": "In our tests on 16 doped crystals with gaps under 1 eV in r²SCAN, it missed 66 measured coefficients by 20 μV/K in the median, and nine in ten by under 70. Our checks add no k-points between the lines that a note describes, so a value can occasionally be off by several times what they show, above all where many bands cross near an edge, as in a supercell."}, "notes": ["Each mass is that of one parabolic band with as many electrons and the same conductivity or Seebeck coefficient. Those are of the electrons alone, and count the undoped crystal's own among them.", "The values without an axis are for grains of all orientations side by side. In so low a symmetry the axes are the conductivity's principal ones, which are found anew at each doping and temperature.", "While one sign of carrier conducts, the coefficient depends on how the relaxation time changes with energy, and not on its length. The second set of values has scattering in proportion to the density of states, which in doped crystals missed measurements by more, nearly always falling short, and sometimes had the wrong sign.", "The highest power factor is sought among the dopings of 10¹⁷ to 10²¹ per cm³ that give the coefficient the carriers' own sign, and leave the Fermi level within 0.5 eV of the gap.", "Doping only moves the Fermi level in the static crystal's bands, which is crude at 10²¹ per cm³. Phonon drag and polarons are left out, and whether the crystal can be so doped or so heated isn't calculated.", "The remaining notes are on the crystal's structure and ground state.", "Without spin–orbit coupling, the gap in r²SCAN+rVV10 of a compound of Pb, Bi or Po can be far wider than the real one, as it is in PbTe and Bi₂Te₃."], "caution": "Some of these results are doubtful; see the notes after them.", "values": {"net_doping_per_cm3": [1e+18, 1e+19, 1e+20, 1e+21], "seebeck_coefficient_microvolt_per_K": {"300 K": [-403, -215, -78, -43], "600 K": [-55, -299, -156, -77], "900 K": [88, -48, -212, -107]}, "seebeck_coefficient_with_scattering_by_density_of_states_microvolt_per_K": {"300 K": [-339, -153, -26, 7], "600 K": [-245, -233, -71, 11], "900 K": [-89, -148, -115, 0]}, "seebeck_coefficient_by_axis_microvolt_per_K": {"best conducting": {"300 K": [-412, -224, -87, -34], "600 K": [-346, -325, -162, -65], "900 K": [380, -278, -220, -92]}, "second": {"300 K": [-394, -206, -69, -46], "600 K": [267, -295, -142, -86], "900 K": [-228, 273, -210, -121]}, "third": {"300 K": [-396, -205, -63, null], "600 K": [-87, -172, -178, null], "900 K": [-123, -147, -175, null]}}, "conductivity_over_relaxation_time_1e18_per_ohm_m_s": {"300 K": [0.1, 1.0, 7.6, 40], "600 K": [0.24, 0.81, 6.5, 37], "900 K": [1.5, 1.5, 5.4, 33]}, "conductivity_over_relaxation_time_by_axis_1e18_per_ohm_m_s": {"best conducting": {"300 K": [0.16, 1.5, 13, 67], "600 K": [0.28, 1.3, 11, 62], "900 K": [2.2, 1.8, 9.1, 54]}, "second": {"300 K": [0.13, 1.2, 8.1, 33], "600 K": [0.27, 0.87, 6.6, 32], "900 K": [1.4, 1.7, 5.3, 31]}, "third": {"300 K": [0.03, 0.29, 1.8, null], "600 K": [0.18, 0.25, 1.7, null], "900 K": [0.93, 1.1, 1.8, null]}}, "undoped_seebeck_coefficient_microvolt_per_K": {"300 K": 124, "600 K": 108, "900 K": 104}, "undoped_seebeck_coefficient_with_scattering_by_density_of_states_microvolt_per_K": {"300 K": -363, "600 K": -171, "900 K": -79}, "undoped_seebeck_coefficient_by_axis_microvolt_per_K": {"best conducting": {"300 K": 592, "600 K": 460, "900 K": 385}, "second": {"300 K": -419, "600 K": -272, "900 K": -219}, "third": {"300 K": -128, "600 K": -115, "900 K": -112}}, "undoped_conductivity_over_relaxation_time_1e18_per_ohm_m_s": {"300 K": 0.0019, "600 K": 0.24, "900 K": 1.5}, "undoped_conductivity_over_relaxation_time_by_axis_1e18_per_ohm_m_s": {"best conducting": {"300 K": 0.0027, "600 K": 0.34, "900 K": 2.3}, "second": {"300 K": 0.0017, "600 K": 0.22, "900 K": 1.4}, "third": {"300 K": 0.0013, "600 K": 0.16, "900 K": 0.92}}, "undoped_carriers_of_each_sign_per_cm3": {"300 K": 8300000000000000.0, "600 K": 1.3e+18, "900 K": 1.1e+19}, "fermi_level_above_the_conduction_band_bottom_eV": {"300 K": [-0.06, 0.01, 0.12, 0.35], "600 K": [-0.15, -0.06, 0.09, 0.33], "900 K": [-0.15, -0.12, 0.04, 0.3]}, "conductivity_mass_in_electron_masses": {"300 K": [0.27, 0.28, 0.37, 0.71], "600 K": [0.36, 0.36, 0.43, 0.76], "900 K": [0.48, 0.48, 0.53, 0.85]}, "seebeck_mass_in_electron_masses": {"300 K": [0.5, 0.51, 0.59, 1.4], "600 K": [0.6, 0.61, 0.7, 1.3], "900 K": [0.77, 0.78, 0.86, 1.3]}, "highest_power_factor_over_relaxation_time_1e10_W_per_m_K2_s": {"300 K": null, "600 K": null, "900 K": 38}, "doping_at_that_power_factor_per_cm3": {"300 K": null, "600 K": null, "900 K": 8e+20}, "seebeck_coefficient_at_that_power_factor_microvolt_per_K": {"300 K": null, "600 K": null, "900 K": -115}, "with_a_coefficient_of_at_least_100_microvolt_per_K": {"highest_power_factor_over_relaxation_time_1e10_W_per_m_K2_s": {"300 K": 5.4, "600 K": null}, "doping_at_that_power_factor_per_cm3": {"300 K": 3e+19, "600 K": null}, "seebeck_coefficient_at_that_power_factor_microvolt_per_K": {"300 K": -134, "600 K": null}}, "gap_of_these_bands_eV": 0.39}, "structure": {"cell": {"a": 6.066, "b": 4.195, "c": 9.632, "beta": 105.53}, "sites": [["Pb", "2e", 0.2191, 0.25, 0.4126], ["Se", "2e", 0.6929, 0.25, 0.3772], ["Se", "2e", 0.7371, 0.25, -0.0548], ["Se", "2e", 1.0277, 0.25, 0.8506]], "relaxed_in": "r²SCAN+rVV10", "starting_structure": "a calculated one from the Alexandria database"}, "ground_state": {"method": "r²SCAN+rVV10", "program": "dft", "energy_above_hull_meV_per_atom": 93, "magnetic_order": "none"}, "notes_on_the_results": {"notes": ["The bands are r²SCAN's, corrected by a fit to HSE06's own levels at 38 k-points. Near the edges the fit misses a point that is left out of it by about 4 meV, on average.", "The bands have a gap of 0.39 eV, against a gap of 0.26 eV in r²SCAN with spin–orbit coupling. HSE06 was made self-consistent on a thin k-mesh, which can widen a narrow gap by about 0.05 eV.", "Within 0.3 eV of their bottom, the conduction bands have minima at a point near k = (0.33, 0, −0.4) (2 valleys) and at a point near k = (0.5, 0.43, −0.5) (2 valleys, 0.25 eV higher). Here k is in the reciprocal axes of the conventional cell. Valleys with a barrier of under 15 meV between them count as one. Where two bands cross, the interpolation can make the crossing look like a valley.", "The sums count the calculated bands' states within 1.2 eV of the band edges, with BoltzTraP2's limit on the Fermi function's argument (fd._FD_XMAX) set to 60. For the second set, our script finds the mean squared velocity at each energy in bins of 0.005 meV, on up to eight randomly shifted k-meshes.", "BoltzTraP2 interpolated the bands from 3,897 k-points that symmetry leaves distinct, and misses further points near the edges by about 1 meV. The crystal's lattice planes lie up to 9.3 Å apart, so each k-point near a band edge was put on a line of 16 across the zone, at right angles to those planes. As a check, the sums were repeated with lines of half as many, and with a Fourier series that is smoother from one line to the next, each time with other random shifts. That changes the given tables of Seebeck coefficients and conductivities by 5% or less, with a coefficient's size taken as at least 86 μV/K and at most 500. Any that it changes by over 5%, or doesn't give, is null, as is an axis's coefficient wherever its conductivity is. So is any mass or power factor that rests on one, or itself changes by over 10%, or whose best doping isn't settled.", "The undoped crystal's own electrons and holes change the coefficient by 10 μV/K or more up to 10¹⁹ per cm³ at 600 K and up to 10²⁰ at 900 K, and the second set's often at heavier doping and lower temperature too. Those values, of which some even have their sign reversed, hang on the gap, and on giving electrons and holes the same relaxation time.", "The undoped values hang on the gap, and the coefficient above all on the assumption that electrons and holes have the same relaxation time. At 300, 600 and 900 K the two sets disagree even in its sign, so the bands alone don't settle it. At 300 K they hold only for a perfect crystal, since a real one's defects can outnumber so few carriers.", "The remaining notes are on the crystal's structure and ground state.", "The crystal's relaxation moved far from the starting structure."]}, "run_times": {"this_property": ["r²SCAN single point, 2 runs (8 atoms): 11 s (36 k-points) and 12 s (168 k-points) on 4 vCPUs.", "r²SCAN single point with band energies (8 atoms, 100 k-points, bands at 178 k-points): 11 s on 16 vCPUs (AMD EPYC).", "r²SCAN single point with band energies, 4 runs (8 atoms, 100 k-points): from 10 s (bands at 25 k-points) to 17 s (bands at 72 k-points) on 4 vCPUs (AMD EPYC), summing to 51 s.", "r²SCAN+SOC single point with band energies, 37 runs (8 atoms, 80 k-points): from 9 s (bands at 8 k-points) to 2.4 min (bands at 120 k-points) on 16 vCPUs, summing to 37 min.", "Gaussian-process model of a hybrid's correction to the bands, 3 runs: 2 s each on 4 vCPUs (AMD EPYC), summing to 6 s.", "HSE06+SOC single point with band energies (8 atoms, 18 k-points, bands at 18 k-points, light settings): 2.5 min on 16 vCPUs (AMD EPYC).", "r²SCAN+SOC single point with band energies, 2 runs (8 atoms, 80 k-points): 21 s (bands at 11 k-points) and 22 s (bands at 36 k-points) on 16 vCPUs.", "HSE06+SOC single point with band energies (8 atoms, 18 k-points, bands at 12 k-points, light settings): 59 s on 16 vCPUs (AMD EPYC).", "BoltzTraP2, band interpolation and Boltzmann transport, 3 runs (8 atoms, 4 bands): from 2.2 min to 5.0 min (both of those: 3,897 irreducible k-points) on 16 vCPUs, summing to 9.5 min.", "BoltzTraP2, band interpolation and search for valleys (8 atoms, 4 bands, 789 irreducible k-points): 31 s on 4 vCPUs (AMD EPYC).", "Together these used 14 vCPU-hours."]}}